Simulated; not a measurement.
{"formula": "BaVAs2O8", "space_group": "P2_1/c", "property": "lattice thermal conductivity", "of": {"temperature_K": 600}, "method": {"name": "the phonons' Boltzmann equation with three-phonon, four-phonon and isotope scattering but none by spins, and wave-like tunnelling between branches, on forces from r²SCAN+U", "program": "The DFT code, phono3py 4.13 and FourPhonon 1.3, with our own scripts for the force constants", "known_error": "In our test of r²SCAN near 300 K on 7 crystals with such strongly damped phonons, it was typically a factor of 1.4 from the measured value, and mostly too low. None of those was a metal or a magnet, or held hydrogen."}, "notes": ["The conductivity is a mean over directions, for the perfect lattice as it is at 0 K, whether or not that survives to this temperature.", "The force constants were fitted to the forces in 70 randomly displaced supercells, with Born charges found by perturbation theory with PBEsol+U, on the crystal as relaxed in that, with a U of 2.4 eV on V.", "The forces are those of the antiferromagnetic state that was calculated, at 0 K. Heat that the spins carry is left out, and so is their scattering of phonons. That scattering would lower the lattice's part, above all where the spins are disordered. In our test at 300 K, MnF₂, MnO and MnTe, and NiO and Fe₂O₃ with a U, came out at 0.7 to 1.4 times their measured conductivities, but Cr₂O₃ at 3.4 times.", "The strongest bonds set the cubic forces' share, which says little of a loosely held atom.", "The carriers' medians are weighted by the heat that each mode carries, and that of the free path needn't be the product of the other two. These medians follow whichever modes still carry the heat, so more scattering can raise them.", "Branches are counted from the lowest at each wavevector.", "The phonons' mesh has 105 wavevectors, and a listed mode's share of the heat is that of all its equivalent wavevectors together. The modes nearest Γ also stand for the longer waves that the mesh misses, so their shares, and those of the lowest frequencies, depend on the mesh. The four-phonon rates are sampled at random, so the lifetime and share of a mode that is scattered mostly that way can be far off.", "Tunnelling between branches is in the conductivity, and is left out of the shares of the heat and of the medians.", "An element's sites are numbered in the order in which the structure lists them.", "The heat capacity and the diffusivity too are the vibrations' alone.", "Wavevectors q are in the reciprocal axes of the conventional cell.", "The remaining notes are on the crystal's structure and ground state.", "A real form can lie above another if it is made at high pressure or temperature. DFT can also misrank two forms, as r²SCAN puts rutile above anatase, and hcp Co above bcc.", "r²SCAN+U can choose the wrong magnetic order, or give one to a crystal that really has none.", "A U can give moments to a compound with one d electron that really has none, as it does the metal SrVO₃, and VO₂, whose ions really pair."], "caution": "Some of these results are doubtful; see the notes after them.", "structure": {"cell": {"a": 7.58, "b": 14.676, "c": 6.781, "beta": 115.24}, "sites": [["Ba", "4e", 0.1794, 0.1222, 0.2132], ["V", "4e", 0.4807, 0.6498, 0.7006], ["As", "4e", 0.1678, 0.6814, 0.8984], ["As", "4e", 0.279, 0.5368, 0.2777], ["O", "4e", 0.0436, 0.1962, 0.8105], ["O", "4e", 0.1138, 0.6093, 0.076], ["O", "4e", 0.1511, 0.5124, 0.4169], ["O", "4e", 0.242, 0.7176, 0.5232], ["O", "4e", 0.3562, 0.6213, 0.8892], ["O", "4e", 0.3445, 0.0442, 0.6467], ["O", "4e", 0.3666, 0.2295, 0.6816], ["O", "4e", 0.4808, 0.5987, 0.43]], "relaxed_in": "r²SCAN+U (U = 1 eV on V)", "starting_structure": "a measured one from the Crystallography Open Database"}, "values": {"conductivity_W_per_m_K": 0.88, "conductivity_by_axis_W_per_m_K": {"a": 0.87, "b": 0.92, "c": 0.96}, "principal_conductivities_W_per_m_K": [0.73, 0.92, 0.99], "isotopically_pure_conductivity_W_per_m_K": 0.88, "conductivity_in_100_nm_grains_W_per_m_K": 0.85, "conductivity_by_axis_within_one_100_nm_grain_W_per_m_K": {"a": 0.84, "b": 0.9, "c": 0.92}, "frequency_below_which_heat_is_carried_in_100_nm_grains_cm-1": {"50%": 41, "90%": 362}, "percent_of_heat_by_the_lowest_three_branches_in_100_nm_grains": 54, "lattice_thermal_diffusivity_mm2_per_s": 0.34, "isochoric_heat_capacity_MJ_per_m3_K": 2.63, "heat_carriers": {"median_free_path_nm": 4.1, "median_speed_km_per_s": 2.0, "median_lifetime_ps": 2.2, "percent_of_heat_capacity_that_carries_half_the_heat": 0.53}, "frequency_below_which_heat_is_carried_cm-1": {"50%": 39, "90%": 356}, "percent_of_heat_by_frequency_cm-1": {"0 to 100": 74, "100 to 200": 7, "200 to 300": 5, "300 to 400": 7, "400 to 500": 1, "500 to 600": 3, "over 600": 4}, "percent_of_heat_by_branch": {"1": 26, "2": 19, "3": 13, "4": 2, "5": 2, "6": 1, "7 to 144": 38}, "modes_that_carry_the_most_heat": [{"branch": 1, "at": "q = (0, 0, 1/7)", "equivalent_wavevectors": 2, "frequency_cm-1": 16, "speed_km_per_s": 3.0, "lifetime_ps": 12, "percent_of_heat": 6.1}, {"branch": 3, "at": "q = (0, 0, 1/7)", "equivalent_wavevectors": 2, "frequency_cm-1": 37, "speed_km_per_s": 4.4, "lifetime_ps": 3.7, "percent_of_heat": 4.3}, {"branch": 3, "at": "q = (1/5, 0, −1/7)", "equivalent_wavevectors": 2, "frequency_cm-1": 41, "speed_km_per_s": 3.6, "lifetime_ps": 3.5, "percent_of_heat": 3.2}, {"branch": 1, "at": "q = (1/5, 0, −1/7)", "equivalent_wavevectors": 2, "frequency_cm-1": 18, "speed_km_per_s": 2.3, "lifetime_ps": 7.8, "percent_of_heat": 3.0}, {"branch": 2, "at": "q = (0, 1/3, 0)", "equivalent_wavevectors": 2, "frequency_cm-1": 21, "speed_km_per_s": 2.8, "lifetime_ps": 5.4, "percent_of_heat": 2.7}, {"branch": 2, "at": "q = (1/5, 1/3, −1/7)", "equivalent_wavevectors": 4, "frequency_cm-1": 29, "speed_km_per_s": 2.1, "lifetime_ps": 4.6, "percent_of_heat": 2.4}, {"branch": 3, "at": "q = (1/5, 0, 0)", "equivalent_wavevectors": 2, "frequency_cm-1": 31, "speed_km_per_s": 2.8, "lifetime_ps": 4.4, "percent_of_heat": 2.4}, {"branch": 2, "at": "q = (1/5, 0, 0)", "equivalent_wavevectors": 2, "frequency_cm-1": 28, "speed_km_per_s": 2.8, "lifetime_ps": 4.3, "percent_of_heat": 2.4}], "heat_capacity_weighted_anharmonic_linewidth_percent_of_frequency": 7.0, "that_linewidth_without_four_phonon_scattering_percent": 4.3, "cubic_forces_at_classical_thermal_displacements_percent_of_harmonic": 22, "four_phonon_percent_of_heat_carrying_phonons_scattering": 27, "tunnelling_percent_of_conductivity": 63}, "ground_state": {"method": "r²SCAN+U", "program": "dft", "energy_above_hull_meV_per_atom": 9, "magnetic_order": "antiferromagnetic", "kind_of_order_is_decided_in_this_method": false}, "notes_on_the_results": {"notes": ["The direction of the lowest principal value lies 21° from the normal to b and c.", "The conductivity would be 17% higher without four-phonon scattering, and unchanged in the relaxation-time approximation.", "Our own correction for the longest sound waves, which phono3py's mesh samples poorly, gives 7% of the conductivity.", "The grains' walls are taken to scatter every phonon. The conductivity in grains includes 0.55 W/(m K) of tunnelling, which was calculated again with the walls' scattering added to the modes' widths. The values by axis within one grain include tunnelling.", "Tunnelling isn't calculated again for the mean values without four-phonon scattering and with one isotope of each element, but is held at 0.55 W/(m K).", "By the fitted force constants, the lowest optical mode at Γ is 46 cm⁻¹, with 63% of its kinetic energy on Ba, 22% on O and 12% on As; and the lowest mode of the waves that double the cell, at q = (0, 1/2, 0), is 22 cm⁻¹, with 31% of its kinetic energy on As (18% on As1 and 13% on As2), 30% on Ba, 29% on O and 10% on V. Under 40 cm⁻¹ the fit can be off by tens of cm⁻¹, and can hide a weak instability. A mode can be low because its atoms are heavy, so these shares needn't show which atom is held most loosely.", "At 600 K its phonons are strongly damped. Heat then also shifts their frequencies, which is left out, and can change the value by a third or more.", "A separate calculation of its harmonic spectrum, by frozen waves, found no imaginary mode at its own wavevectors.", "The remaining notes are on the crystal's structure and ground state.", "The crystal lies 9 meV per atom above another structure of this formula, one from Alexandria in space group C2/m.", "The magnetic order is undecided, since the lowest states are too close to rank with confidence.", "The gap depends on the order: in r²SCAN+U and on the same k-points, another state, with a net moment of 0.5 μB per formula unit, has a gap that is 0.13 eV narrower."]}, "run_times": {"this_property": ["Drawing of randomly displaced supercells: 6 s on 4 vCPUs (AMD EPYC).", "r²SCAN+U single point, 53 runs (spin-polarised): from 28 s (144 atoms, 1 k-point) to 8.0 min (240 atoms, 2 k-points) on 16 vCPUs, summing to 81 min.", "r²SCAN+U single point, 10 runs (spin-polarised): from 4 s (144 atoms, 2 k-points) to 6 s (240 atoms, 2 k-points) on one H100 GPU, summing to 50 s.", "r²SCAN+U single point, 11 runs (spin-polarised): from 75 s (192 atoms, 1 k-point) to 5.8 min (144 atoms, 2 k-points) on 4 vCPUs, summing to 37 min.", "PBEsol+U single point, 2 runs (48 atoms, spin-polarised): 27 s (18 k-points) and 1.8 min (60 k-points) on 16 vCPUs (AMD EPYC).", "PBEsol+U single point (48 atoms, 18 k-points, spin-polarised): 72 s on 4 vCPUs (AMD EPYC 9R45).", "PBEsol+U search for the lowest filling of the orbitals (48 atoms, 6 k-points, spin-polarised, light settings): 62 s on 4 vCPUs (Intel Xeon 6975P-C).", "PBEsol+U relaxation (48 atoms, 18 k-points, spin-polarised, 9 steps): 4.3 min on 4 vCPUs (Intel Xeon 6975P-C).", "PBEsol+U single point with band energies (48 atoms, 60 k-points, bands at 56 k-points, spin-polarised): 3.0 min on 16 vCPUs (Intel Xeon).", "PBEsol+U single point with band energies (48 atoms, 60 k-points, bands at 32 k-points, spin-polarised): 10 min on 4 vCPUs (Intel Xeon Platinum 8488C).", "PBEsol+U DFPT permittivity and Born charges with their ground state (48 atoms, 24 k-points, 96-point k-mesh for the field's response in a reduced basis, spin-polarised): 8.4 min on 32 vCPUs (AMD EPYC).", "phono3py and FourPhonon, phonon Boltzmann transport with three-phonon scattering and randomly sampled four-phonon processes, after a fit of force constants to given forces (48 atoms, 105 three-phonon q-points): 25 min on 16 vCPUs (AMD EPYC).", "Together these used 38 vCPU-hours and 50 s of an H100."]}}